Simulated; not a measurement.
{"formula": "Li2EuScF8", "space_group": "I-4", "property": "band gap", "method": {"name": "HSE06, without phonons or spin–orbit coupling", "program": "dft", "known_error": "We have no test on trivalent europium, whose empty 4f level may set the gap, and in our tests on three chalcogenides of divalent europium, whose gaps start from 4f levels, HSE06 was 1 to 1.5 eV narrower than the measured gap."}, "notes": ["HSE06 with spin–orbit coupling isn't set up here for magnets.", "Spin–orbit coupling, which is left out, splits a partly filled f shell, and may change this gap markedly.", "Coordinates of k are in the reciprocal axes of the conventional cell.", "The remaining notes are on the crystal's structure and ground state.", "r²SCAN puts Eu's filled 4f levels too high, which narrows the gap of a compound of divalent Eu or closes it, and its volume can be 5% too small. It also binds trivalent Eu too weakly, by about 0.6 eV for each Eu atom beyond its usual error, in our test against measurement.", "r²SCAN can choose the wrong magnetic order, or give one to a crystal that really has none."], "caution": "The crystal's structure or ground state is in some doubt; see the notes after the results.", "values": {"band_gap_eV": 5.4, "gap_type": "direct", "valence_top_at": "zone-boundary point k = (0, 0, 1)", "conduction_bottom_at": "zone-boundary point k = (0, 0, 1)", "least_direct_gap_eV": 5.4, "band_gap_with_spin_orbit_eV": null}, "structure": {"cell": {"a": 5.1, "c": 10.532}, "sites": [["Li", "2a", 0, 0, 0], ["Li", "2c", 0, 0.5, 0.25], ["Eu", "2b", 0, 0, 0.5], ["Sc", "2d", 0, 0.5, 0.75], ["F", "8g", 0.1536, 0.2832, 0.9129], ["F", "8g", 0.1844, 0.7825, 0.3245]], "relaxed_in": "r²SCAN", "starting_structure": "a calculated one from the Alexandria database"}, "ground_state": {"method": "r²SCAN", "program": "dft", "energy_above_hull_meV_per_atom": 7, "band_gap_eV": 1.06, "magnetic_order": "ferromagnetic", "kind_of_order_is_decided_in_this_method": false}, "notes_on_the_results": {"notes": ["Both edges belong to the majority spin.", "The conduction bands are as low at the zone-boundary point k = (0.5, 0.5, 0.5), to within 0.01 eV.", "The remaining notes are on the crystal's structure and ground state.", "Its Eu has a moment of about 6 μB, which marks it as trivalent, or nearly so. The real trivalent ion has no moment in its ground state, since its orbital moment, which is left out here, cancels its spin. r²SCAN also puts its one empty majority-spin 4f level at or just above the Fermi level, which closes any real gap or makes it far too narrow.", "The magnetic order is undecided, since the lowest states are too close to rank with confidence."]}, "run_times": {"this_property": ["HSE06 single point with band energies (12 atoms, 4×4×4 k-mesh, bands at 3 k-points, spin-polarised): 29 s on 16 vCPUs (Intel Xeon)."]}}